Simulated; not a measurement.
{"formula": "NaAlSi2O6", "space_group": "C2/c", "property": "lattice thermal conductivity", "of": {"temperature_K": 300}, "method": {"name": "the phonons' Boltzmann equation with three-phonon, four-phonon and isotope scattering, and wave-like tunnelling between branches, on forces from r²SCAN", "program": "The DFT code, phono3py 4.13 and FourPhonon 1.3, with our own scripts for the force constants", "known_error": "In our test of r²SCAN near 300 K on 44 crystals that are bonded in three dimensions, it lay typically 13% above single crystals' measured values and 50% above polycrystals', and one in ten was off by a factor of 2."}, "notes": ["The conductivity is a mean over directions, for the perfect lattice as it is at 0 K, whether or not that survives to this temperature.", "The force constants were fitted to the forces in 70 randomly displaced supercells, with Born charges found by perturbation theory with r²SCAN.", "The strongest bonds set the cubic forces' share, which says little of a loosely held atom.", "The carriers' medians are weighted by the heat that each mode carries, and that of the free path needn't be the product of the other two. These medians follow whichever modes still carry the heat, so more scattering can raise them.", "Branches are counted from the lowest at each wavevector.", "The phonons' mesh has 350 wavevectors, and a listed mode's share of the heat is that of all its equivalent wavevectors together. The modes nearest Γ also stand for the longer waves that the mesh misses, so their shares, and those of the lowest frequencies, depend on the mesh.", "Tunnelling between branches is in the conductivity, and is left out of the shares of the heat and of the medians.", "An element's sites are numbered in the order in which the structure lists them.", "Wavevectors q are in the reciprocal axes of the conventional cell.", "The remaining notes are on the crystal's structure and ground state.", "The gap in r²SCAN is typically 20 to 30% too narrow, by our tests."], "caution": "The crystal's structure or ground state is in some doubt; see the notes after the results.", "structure": {"cell": {"a": 9.431, "b": 8.562, "c": 5.228, "beta": 107.63}, "sites": [["Na", "4e", 0, 0.1995, 0.25], ["Al", "4e", 0, 0.5936, 0.25], ["Si", "8f", 0.2093, 0.0936, 0.7716], ["O", "8f", 0.1092, 0.4237, 0.1284], ["O", "8f", 0.1385, 0.2635, 0.7055], ["O", "8f", 0.1463, 0.0075, 0.9935]], "relaxed_in": "r²SCAN", "starting_structure": "a measured one from the Crystallography Open Database"}, "values": {"conductivity_W_per_m_K": 8.8, "conductivity_by_axis_W_per_m_K": {"a": 7.4, "b": 8.0, "c": 11}, "principal_conductivities_W_per_m_K": [7.4, 8.0, 11], "isotopically_pure_conductivity_W_per_m_K": 8.8, "conductivity_in_100_nm_grains_W_per_m_K": 6.2, "conductivity_by_axis_within_one_100_nm_grain_W_per_m_K": {"a": 5.0, "b": 5.2, "c": 8.3}, "frequency_below_which_heat_is_carried_in_100_nm_grains_cm-1": {"50%": 132, "90%": 388}, "percent_of_heat_by_the_lowest_three_branches_in_100_nm_grains": 52, "lattice_thermal_diffusivity_mm2_per_s": 3.3, "isochoric_heat_capacity_MJ_per_m3_K": 2.64, "heat_carriers": {"median_free_path_nm": 32, "median_speed_km_per_s": 4.5, "median_lifetime_ps": 6.0, "percent_of_heat_capacity_that_carries_half_the_heat": 0.76}, "frequency_below_which_heat_is_carried_cm-1": {"50%": 96, "90%": 332}, "percent_of_heat_by_frequency_cm-1": {"0 to 50": 12, "50 to 100": 40, "100 to 150": 16, "150 to 200": 10, "200 to 250": 6, "250 to 300": 4, "300 to 350": 4, "350 to 400": 3, "400 to 450": 2, "over 450": 5}, "percent_of_heat_by_branch": {"1": 20, "2": 29, "3": 18, "4": 3, "5": 4, "6": 2, "7 to 60": 25}, "modes_that_carry_the_most_heat": [{"branch": 2, "at": "q = (1/5, 1/5, 0)", "equivalent_wavevectors": 4, "frequency_cm-1": 54, "speed_km_per_s": 4.8, "lifetime_ps": 46, "percent_of_heat": 4.5}, {"branch": 3, "at": "q = (1/5, 0, 0)", "equivalent_wavevectors": 2, "frequency_cm-1": 65, "speed_km_per_s": 8.6, "lifetime_ps": 26, "percent_of_heat": 4.2}, {"branch": 3, "at": "q = (0, 1/5, 0)", "equivalent_wavevectors": 2, "frequency_cm-1": 68, "speed_km_per_s": 8.6, "lifetime_ps": 20, "percent_of_heat": 3.5}, {"branch": 2, "at": "q = (0, 1/5, 0)", "equivalent_wavevectors": 2, "frequency_cm-1": 44, "speed_km_per_s": 5.5, "lifetime_ps": 39, "percent_of_heat": 3.0}, {"branch": 2, "at": "q = (0, 0, 1/7)", "equivalent_wavevectors": 2, "frequency_cm-1": 51, "speed_km_per_s": 5.2, "lifetime_ps": 32, "percent_of_heat": 2.6}, {"branch": 1, "at": "q = (0, 0, 1/7)", "equivalent_wavevectors": 2, "frequency_cm-1": 44, "speed_km_per_s": 4.7, "lifetime_ps": 36, "percent_of_heat": 2.4}, {"branch": 2, "at": "q = (1/5, 0, −1/7)", "equivalent_wavevectors": 2, "frequency_cm-1": 54, "speed_km_per_s": 5.5, "lifetime_ps": 21, "percent_of_heat": 1.8}, {"branch": 3, "at": "q = (1/5, 1/5, 0)", "equivalent_wavevectors": 4, "frequency_cm-1": 93, "speed_km_per_s": 8.0, "lifetime_ps": 6.4, "percent_of_heat": 1.7}], "heat_capacity_weighted_anharmonic_linewidth_percent_of_frequency": 1.4, "cubic_forces_at_classical_thermal_displacements_percent_of_harmonic": 13, "four_phonon_percent_of_heat_carrying_phonons_scattering": 11, "tunnelling_percent_of_conductivity": 7}, "measured": ["Measured: thermal conductivity 6.661 W/(m K) (jadeite).", "Measured: thermal conductivity 5.6 W/(m K) (jadeite, 298 K, average of literature measurements, mostly 20-35 C).", "Measured: thermal conductivity 5.62 W/(m K) (jadeite, 298 K).", "Measured: thermal conductivity 5.611 W/(m K) (jadeite, 298 K).", "Measured: thermal conductivity 4.6 W/(m K) (jadeite, 298 K, natural)."], "ground_state": {"method": "r²SCAN", "program": "dft", "energy_above_hull_meV_per_atom": 0, "magnetic_order": "none"}, "notes_on_the_results": {"notes": ["The direction of the lowest principal value lies 2° from a.", "The conductivity would be 13% higher without four-phonon scattering, and 1% lower in the relaxation-time approximation.", "Our own correction for the longest sound waves, which phono3py's mesh samples poorly, gives 15% of the conductivity.", "The grains' walls are taken to scatter every phonon. The conductivity in grains includes 0.62 W/(m K) of tunnelling, which was calculated again with the walls' scattering added to the modes' widths. The values by axis within one grain include tunnelling.", "Tunnelling isn't calculated again for the mean values without four-phonon scattering and with one isotope of each element, but is held at 0.62 W/(m K).", "By the fitted force constants, the lowest optical mode at Γ is 128 cm⁻¹, with 86% of its kinetic energy on Na; and the lowest mode of the waves that double the cell, at the zone-boundary point q = (1, 0, 0), is 82 cm⁻¹, with 54% of its kinetic energy on O (42% on O3 and 10% on O1), 25% on Na and 15% on Si. A mode can be low because its atoms are heavy, so these shares needn't show which atom is held most loosely.", "A separate calculation of its harmonic spectrum, by frozen waves, found no imaginary mode at its own wavevectors.", "The remaining notes are on the crystal's structure and ground state.", "Learned potentials relaxed some other structures of this formula and put them higher, and DFT didn't calculate them, so one may still be lower."]}, "run_times": {"this_property": ["Drawing of randomly displaced supercells: 2 s on 4 vCPUs (Intel Xeon).", "r²SCAN single point, 68 runs: from 6 s (60 atoms, 2×2×2 k-mesh) to 22 s (100 atoms, 6 k-points) on 16 vCPUs (AMD EPYC), summing to 13 min.", "r²SCAN single point, 6 runs: from 17 s to 21 s (both of those: 60 atoms, 6 k-points) on 4 vCPUs (AMD EPYC), summing to 1.9 min.", "r²SCAN DFPT permittivity and Born charges with their ground state (20 atoms, 48 k-points, further k-points of its own for the field's response): 12 s on 16 vCPUs (AMD EPYC).", "phono3py and FourPhonon, phonon Boltzmann transport with three-phonon scattering and randomly sampled four-phonon processes, after a fit of force constants to given forces (20 atoms, 350 three-phonon q-points): 7.1 min on 16 vCPUs (AMD EPYC).", "Together these used 5.6 vCPU-hours."]}}